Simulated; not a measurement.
{"what": "Modifying a surface, as before an etch: added F, on bare Cu(100)", "coverage": "1 F atom in the cell, which is 1.0 per nm², or 1/16 for each (1×1) cell of the unreconstructed face", "series": "The coverage changes, through 1, 4, 8, 12, 16 and 24 in the cell.", "method": "Plane-wave PAW DFT in our DFT code, with a smooth cutoff centred on 570 eV, a Γ-centred 3×3 mesh, a dipole correction, and Gaussian smearing of 0.2 eV, extrapolated to zero. Slabs and gases were relaxed in r²SCAN+rVV10. RPBE and rev-vdW-DF2 are single points on the r²SCAN+rVV10 structures and lattice, and of those only rev-vdW-DF2 has dispersion. The cell keeps the untreated lattice, so a modified layer can be strained. Energies have no zero-point, thermal or spin–orbit terms, and none is a barrier. Each slab's energy had a search for lower electronic states, spin-polarised ones included. Each gas is the lowest of a few shapes, in each functional's own lowest spin, which needn't be the measured ground state.", "starting_surface": "Cu₈₀, over 101.4 Å². The slab was cut from the bulk crystal, with 5 atomic layers. The lowest 2 are held at the bulk's places.", "search": "Basin hopping with short anneals, on the learned potentials PET-MAD-XS and PET-MAD-S (1.6), which have no spin, tried 6,066 structures, with the added atoms on the surface, in its bonds and beneath it. The lowest structures with other added elements were also tried here, first on a learned potential. The surface's own atoms could move, but none was added or lost. A structure didn't count if a molecule had come off, if two like added atoms had bonded, if one lay among the held atoms, or if it stood over 6 Å above the starting top. DFT calculated 7 of them and relaxed 3, with PET-MAD-S choosing the optimiser's steps. DFT ranked them without spin, apart from the few that had a search for lower states. The lowest in this cell needn't be the real surface's form, nor one that it can reach.", "known_errors": "This kind's check against measurements passed for structures, and missed for energies and levels. In r²SCAN+rVV10, 25 bond lengths of adatoms on metals, Si and Ge were off by a mean 1.3% (0.03 Å), and the commonest site was right in all 30 layers, though for I on Ni(100) the lowest structure was a rebuilt one, and not the measured overlayer. It overbound H, O, Cl and I on metals by a mean 12% of the bond to the free atom (0.41 eV in 14 cases, against a mark of 8%), and by 28% in the four with a halogen. On those 14, rev-vdW-DF2 erred by 12% and RPBE by 5%. They take the lowest calculated coverage, which can be below the measured one. In r²SCAN+rVV10, eight changes of a work function, ionisation energy or electron affinity were off by a mean 38% (0.51 eV, against a mark of 25%), and 11 of 12 measured signs were right. The largest error was 87% (2.6 eV), for O on diamond, where the search found a rebuilt layer that the real surface needn't have. Against nine measured enthalpies of reactions among main-group gases, the bare electronic energies were off by a mean 2% (0.16 eV) in r²SCAN+rVV10, 8% in RPBE, 5% in rev-vdW-DF2 and 2% in HSE06. Against four of tungsten's fluorides, which also lack spin–orbit coupling, r²SCAN+rVV10 overbound by a mean 7% (0.9 eV). Removal energies haven't been checked against measurements, and aren't etch rates. They can jump by several eV between coverages, with how well the hole heals. Of about 1,600 whose remaining atoms another calculation also reached, a fifth were over 10% lower with the rest in its lowest known form. RPBE's removal energies can be far below the others'. In one test each on Si, TiN and HfO₂, relaxing the slabs in RPBE at its own volume raised them by 1, 5 and 19% (up to 0.65 eV), which closed under a fifth of that difference. A second search, twice as hard and from another seed, ended over 0.05 eV a cell above or below the first in 3 of 78 plain overlayers, and in 33 of 76 rebuilt layers. Those 33 differed by a median 3% of the mean reaction energy (0.04 eV), and four by over 10%. On the same structures and one k-point, VASP differed from our DFT code by a mean 0.7% in both 173 reaction energies (0.01 eV) and 100 removal energies (0.03 eV).", "lowest_structure_in_r²SCAN+rVV10": "The added atoms lie on the surface, and break none of its back bonds.", "reaction_energies_eV (negative is downhill)": [{"reaction": "1/2 F₂(g) → F(surface)", "mean_from_the_starting_surface": {"r²SCAN+rVV10": -3.31, "RPBE": -2.67, "rev-vdW-DF2": -2.97}, "methods_on_its_sign": "they agree"}, {"reaction": "F(g) → F(surface)", "mean_from_the_starting_surface": {"r²SCAN+rVV10": -4.17, "RPBE": -3.65, "rev-vdW-DF2": -4.15}, "methods_on_its_sign": "they agree"}, {"reaction": "HF(g) → F(surface) + 1/2 H₂(g)", "mean_from_the_starting_surface": {"r²SCAN+rVV10": -0.5, "RPBE": 0.03, "rev-vdW-DF2": -0.26}, "methods_on_its_sign": "too near zero to tell"}], "taking_off_an_atom": {"about": "The energy to take one atom of the surface into the gas, alone or with ligands from within 5 Å. PET-MAD-S ranked up to 12 unlike atoms that have enough within that reach, mostly with only their own and the nearest others, and DFT relaxed what the easiest of those left behind. That had no further search, so each value is an upper bound on its reaction's energy in this cell. A lone atom was taken from a modified site. Bonds and moves are net changes, since a like atom can drop into the hole. Only these products were tried.", "from_this_surface": [{"leaves_as": "Cu(g)", "its_unpaired_electrons_in_r²SCAN+rVV10": 1, "energy_eV": {"r²SCAN+rVV10": 4.52, "RPBE": 3.28, "rev-vdW-DF2": 3.93}, "methods_on_the_sign": "they agree", "bonds_cut": {"Cu–Cu": 8, "Cu–F": 1}, "net_bonds_gained_by_the_rest": {"Cu–F": 2}, "atoms_tried": 1, "largest_move_of_the_rest_Å": 1.44}, {"leaves_as": "CuF(g)", "its_unpaired_electrons_in_r²SCAN+rVV10": 0, "energy_eV": {"r²SCAN+rVV10": 4.55, "RPBE": 2.99, "rev-vdW-DF2": 3.8}, "methods_on_the_sign": "they agree", "bonds_cut": {"Cu–Cu": 8, "Cu–F": 1}, "its_ligands": "It had 1 of its 1 ligand already.", "atoms_tried": 3, "largest_move_of_the_rest_Å": 0.14}], "from_the_starting_surface": [{"leaves_as": "Cu(g)", "its_unpaired_electrons_in_r²SCAN+rVV10": 1, "energy_eV": {"r²SCAN+rVV10": 4.73, "RPBE": 3.5, "rev-vdW-DF2": 4.13}, "methods_on_the_sign": "they agree", "bonds_cut": {"Cu–Cu": 8}, "atoms_tried": 1, "largest_move_of_the_rest_Å": 0.03}]}, "the_modified_layer": {"about": "All in r²SCAN+rVV10, as means over each group. For the surface's own atoms, two numbers are the values before and after the modification. Bonds are judged by distance. A back bond joins two of the starting surface's atoms, other than H and terminal groups, and counts as broken once it's 25% longer or another atom has gone into it. ICOHP (more negative for a stronger covalent bond, and not a bond energy) and the bond order ICOBI come from our DFT code's own, still provisional projection, and compare only between bonds of the same elements. Bader's charges are left out where their basins are in doubt. Löwdin's depend on the projection, and show only trends.", "added_atoms": [{"atoms": "1 F, bonded to 2 Cu", "height_over_those_Å": 1.42, "Bader_charge_e": -0.72, "Löwdin_charge_e": -0.68, "F–Cu": {"length_Å": 1.947, "ICOHP_eV": -1.51, "ICOBI": 0.16}}], "lowest_and_highest_added_atom_over_the_starting_top_Å": [1.52, 1.52], "mean_distance_to_the_nearest_like_added_atom_Å": {"F": 10.07}, "the_surface's_atoms": [{"atoms": "2 Cu, bonded to 1 F of the added atoms", "rise_Å": 0.1, "Bader_charge_e": [-0.02, 0.25], "change_of_Löwdin_charge_e": 0.22, "back_bonds_an_atom": {"before": 8.0, "kept": 8.0}, "kept_back_bonds": {"to": "Cu", "length_Å": [2.499, 2.546], "ICOHP_eV": [-0.91, -0.8], "ICOBI": [0.129, 0.117]}}], "broken_back_bonds_in_the_cell": 0}, "levels_eV": {"work_function_before_and_after": {"r²SCAN+rVV10": [4.59, 4.89], "RPBE": [4.34, 4.63], "rev-vdW-DF2": [4.76, 5.06]}, "its_change": {"r²SCAN+rVV10": 0.3, "RPBE": 0.29, "rev-vdW-DF2": 0.3}}, "other_structures": {"others_that_r²SCAN+rVV10_relaxed_to_within_0.01_to_0.2_eV_a_cell": 0, "some_with_other_sites_or_bonds (which needn't be the next lowest)": [{"r²SCAN+rVV10_energy_above_this_one_eV_a_cell": 0.0, "added_atoms": "1 F bonded to 4 Cu. Broken bonds of the surface's own: 0."}, {"r²SCAN+rVV10_energy_above_this_one_eV_a_cell": 0.53, "added_atoms": "1 F bonded to 2 Cu. Broken bonds of the surface's own: 8. New ones: 8."}]}, "structure": {"about": "Relaxed in r²SCAN+rVV10, in Cartesian Å, and without its 32 deepest atoms.", "cell": [[10.07, 0.0, 0.0], [0.0, 10.07, 0.0], [0.0, 0.0, 27.0]], "added": ["F 7.55 6.29 10.61"], "others": ["Cu 6.23 6.29 9.19", "Cu 8.88 6.29 9.19", "Cu 1.26 1.26 9.08", "Cu 3.78 1.26 9.08", "Cu 1.26 8.81 9.08", "Cu 3.77 8.81 9.08", "Cu 1.26 3.78 9.08", "Cu 3.77 3.78 9.08", "Cu 1.28 6.29 9.07", "Cu 3.75 6.29 9.07", "Cu 6.30 1.26 9.07", "Cu 8.81 1.26 9.07", "Cu 6.28 8.85 9.07", "Cu 6.28 3.74 9.07", "Cu 8.82 8.85 9.07", "Cu 8.82 3.74 9.07", "Cu 7.55 7.54 7.37", "Cu 5.05 7.54 7.37", "Cu 7.55 5.05 7.37", "Cu 10.05 7.54 7.37", "Cu 5.05 5.05 7.37", "Cu 10.05 5.05 7.37", "Cu 2.52 0.00 7.35", "Cu 2.52 2.52 7.35", "Cu 0.01 2.52 7.34", "Cu 5.03 10.07 7.34", "Cu 5.03 2.52 7.34", "Cu 0.01 10.07 7.34", "Cu 7.55 2.52 7.34", "Cu 7.55 10.07 7.34", "Cu 2.52 5.03 7.34", "Cu 2.52 7.56 7.34", "Cu 3.78 8.81 5.57", "Cu 1.25 8.81 5.57", "Cu 1.25 3.78 5.57", "Cu 3.78 3.78 5.57", "Cu 6.30 6.29 5.57", "Cu 8.81 6.29 5.57", "Cu 6.29 8.80 5.56", "Cu 8.81 8.80 5.56", "Cu 3.78 6.29 5.56", "Cu 8.81 3.78 5.56", "Cu 1.26 6.29 5.56", "Cu 6.29 3.78 5.56", "Cu 6.29 1.26 5.56", "Cu 8.81 1.26 5.56", "Cu 1.26 1.26 5.56", "Cu 3.77 1.26 5.56"]}, "run_times": ["r²SCAN+rVV10 relaxation of the starting surface in our DFT code, with other functionals' single points (80 atoms): 1,246 s on 16 vCPUs (AMD EPYC).", "r²SCAN+rVV10 relaxations of a gas in our DFT code, with other functionals' single points, 6 runs (1 to 2 atoms): 29 to 1,851 s each on 8 vCPUs (AMD EPYC, Intel Xeon).", "relaxations with the treatment undone, on the learned potential PET-MAD-S (1.6): 28 s on 32 vCPUs (Intel Xeon).", "r²SCAN+rVV10 relaxations of the surfaces that products leave behind, in our DFT code, with other functionals' single points, 2 runs (79 to 80 atoms): 640 to 1,921 s each on 32 vCPUs (AMD EPYC, Intel Xeon).", "basin hopping on the learned potentials PET-MAD-XS and PET-MAD-S (1.6), 2 runs (81 atoms): 1,098 to 1,162 s each on 16 vCPUs (AMD EPYC).", "r²SCAN+rVV10 relaxations of a coverage's candidates in our DFT code, with other functionals' single points (81 atoms): 2,368 s on 32 vCPUs (Intel Xeon).", "relaxations with a learned potential, and not DFT (81 atoms): 1 s on one shared H100."]}